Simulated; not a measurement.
{"formula": "Ba2ZrSe4", "space_group": "I4/mmm", "property": "refractive index and optical absorption", "method": {"name": "r²SCAN+rVV10 by independent particles, moved to HSE06's gap, without excitons, local fields, phonons or spin–orbit coupling", "program": "dft", "known_error": "In our tests on 54 crystals with direct gaps over 1.2 eV, it missed the refractive index measured below the gap by 3% on average, while Abbe numbers were about a quarter too high, and absorption near the edge was often only half the measured."}, "caution": "Some of these results are doubtful; see the notes after them.", "structure": {"cell": {"a": 5.169, "c": 16.373}, "sites": [["Ba", "4e", 0, 0, 0.359], ["Zr", "2a", 0, 0, 0], ["Se", "4c", 0, 0.5, 0], ["Se", "4e", 0, 0, 0.1652]], "relaxed_in": "r²SCAN+rVV10", "starting_structure": "a calculated one, made by putting other elements into a structure from the Materials Project or the Crystallography Open Database and relaxing it with the learned potential PET-OMat"}, "values": {"refractive_index_at_long_wavelengths": 2.75, "electronic_permittivity": 7.54, "refractive_index_at_589_nm": 3.36, "refractive_index_at_589_nm_by_polarisation": {"across c": 3.33, "along c": 3.41}, "birefringence_at_long_wavelengths": 0.088, "birefringence_at_589_nm": 0.077, "abbe_number": null, "onset_of_direct_absorption_at_1_per_μm_eV": 1.22, "onset_above_band_gap_eV": 0.32, "onset_of_direct_absorption_at_10_per_μm_eV": 2.24, "direct_absorption_at_589_nm_per_μm": 7.4, "efficiency_of_an_ideal_solar_cell_0.5_μm_thick_by_direct_absorption_percent": 19.7}, "ground_state": {"method": "r²SCAN+rVV10", "program": "dft", "energy_above_hull_meV_per_atom": 47, "magnetic_order": "none"}, "notes_on_the_results": {"notes": ["Every transition is moved up by 0.36 eV, which makes the least direct gap 1.09 eV, as in HSE06. The band gap in HSE06 is 0.90 eV, and without phonons nothing is absorbed between the two.", "The transition across r²SCAN+rVV10's least direct gap, at Γ, is weak: its Kane energy 2|p|²/m is 0.37 eV, as a mean over polarisations (0.55 across c and 0.00 along c). That is summed over the 3 transitions within about 0.03 eV of the lowest. The first transition at that point whose mean Kane energy is 1 eV or more lies 0.83 eV higher.", "Some polarisation reaches 1 per μm at 1.18 eV, and at 2.05 eV all of them do, a spread of 0.87 eV. By axis, it is first reached at 1.18 eV across c and 2.05 eV along c. In between, the strongest absorption falls back to 1.4 per μm, at 1.86 eV.", "Up to 8 eV, the mean ε₂, smoothed, has peaks of 0.75 at 1.4 eV, 11 at 3.0 eV and 7.4 at 6.6 eV.", "Light of 589 nm lies above the direct gap, so the index there is the real part of a complex one, which we haven't tested and which can change fast with the wavelength. The mean index rises by 0.2567 from 656 to 486 nm, for an Abbe number of 9.2, which doesn't count, since the crystal absorbs at or near those wavelengths.", "Sunlight (AM1.5G) offers 52.1 mA/cm² above the band gap of 0.90 eV, of which a film 500 nm thick on a mirror, with no reflection at its front, absorbs 35.6 by direct transitions. With only the radiative loss of a perfect absorber with that gap, a film's efficiency would be 19.7%.", "The onsets share the error of HSE06's gap. In our tests on 27 semiconductors to which it gave under 1 eV, HSE06 missed the measured gap by 0.2 eV on average.", "The remaining notes are on the crystal's structure and ground state.", "At its size, the gap in r²SCAN+rVV10 is typically 20 to 40% too narrow, by our tests, and can be under half the real one."]}, "run_times": {"this_property": ["HSE06 single point with band energies (7 atoms, 64 k-points, bands at 4 k-points): 16 s on 16 vCPUs (AMD EPYC).", "r²SCAN+rVV10 single point with independent-particle optics, 2 runs (7 atoms, 147 k-points): 22 s (1 k-point for the optics, 27 empty bands) and 1.8 min (54 empty bands) on 4 vCPUs (AMD EPYC).", "Together these used 13 vCPU-minutes."]}}